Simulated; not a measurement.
{"formula": "CsB3O5", "space_group": "P2_12_12_1", "property": "Seebeck coefficient against doping and temperature", "of": {"carriers": "electrons"}, "method": {"name": "Boltzmann equation at a constant relaxation time, on HSE06's bands with spin–orbit coupling, as our own script fitted them to its levels and r²SCAN's", "program": "The DFT code and BoltzTraP2 26.3.1", "known_error": "In our only tests with gaps over 1 eV in r²SCAN, on three oxides and TiCoSb, whose gaps reach 2.2 eV, it fell short of all 14 measured coefficients, typically by a third. Our checks add no k-points between the lines that a note describes, so a value can occasionally be off by several times what they show, above all where many bands cross near an edge, as in a supercell."}, "notes": ["Each mass is that of one parabolic band with as many electrons and the same conductivity or Seebeck coefficient.", "The values without an axis are for grains of all orientations side by side.", "While one sign of carrier conducts, the coefficient depends on how the relaxation time changes with energy, and not on its length. The second set of values has scattering in proportion to the density of states, which in doped crystals missed measurements by more, nearly always falling short, and sometimes had the wrong sign.", "The highest power factor is sought among the dopings of 10¹⁷ to 10²¹ per cm³ that give the coefficient the carriers' own sign, and leave the Fermi level within 0.5 eV of the gap.", "Doping only moves the Fermi level in the static crystal's bands, which is crude at 10²¹ per cm³. Phonon drag and polarons are left out, and whether the crystal can be so doped or so heated isn't calculated.", "The remaining notes are on the crystal's structure and ground state.", "The gap in r²SCAN is typically 20 to 30% too narrow, by our tests."], "caution": "Some of these results are doubtful; see the notes after them.", "values": {"net_doping_per_cm3": [1e+18, 1e+19, 1e+20, 1e+21], "seebeck_coefficient_microvolt_per_K": {"300 K": [-414, -222, -75, null], "600 K": [-505, -309, -132, null], "900 K": [-558, -361, -176, null]}, "seebeck_coefficient_with_scattering_by_density_of_states_microvolt_per_K": {"300 K": [-369, -181, -49, null], "600 K": [-457, -262, -94, null], "900 K": [-508, -312, -130, null]}, "seebeck_coefficient_by_axis_microvolt_per_K": {"a": {"300 K": [-414, -222, -74, null], "600 K": [-504, -308, -132, null], "900 K": [-557, -360, -174, null]}, "b": {"300 K": [-415, -223, -75, null], "600 K": [-506, -310, -133, null], "900 K": [-559, -362, -176, null]}, "c": {"300 K": [-414, -223, -74, null], "600 K": [-505, -309, -133, null], "900 K": [-559, -362, -176, null]}}, "conductivity_over_relaxation_time_1e18_per_ohm_m_s": {"300 K": [0.051, 0.51, 4.9, null], "600 K": [0.05, 0.49, 4.8, null], "900 K": [0.048, 0.48, 4.7, null]}, "conductivity_over_relaxation_time_by_axis_1e18_per_ohm_m_s": {"a": {"300 K": [0.048, 0.48, 4.5, null], "600 K": [0.046, 0.46, 4.4, null], "900 K": [0.044, 0.44, 4.3, null]}, "b": {"300 K": [0.05, 0.5, 4.8, null], "600 K": [0.049, 0.48, 4.7, null], "900 K": [0.047, 0.47, 4.6, null]}, "c": {"300 K": [0.056, 0.56, 5.4, null], "600 K": [0.054, 0.54, 5.2, null], "900 K": [0.053, 0.52, 5.1, null]}}, "fermi_level_above_the_conduction_band_bottom_eV": {"300 K": [-0.06, 0.01, 0.14, null], "600 K": [-0.17, -0.05, 0.12, null], "900 K": [-0.31, -0.13, 0.09, null]}, "conductivity_mass_in_electron_masses": {"300 K": [0.55, 0.55, 0.58, null], "600 K": [0.57, 0.57, 0.59, null], "900 K": [0.59, 0.59, 0.6, null]}, "seebeck_mass_in_electron_masses": {"300 K": [0.54, 0.54, 0.55, null], "600 K": [0.55, 0.55, 0.55, null], "900 K": [0.55, 0.55, 0.56, null]}, "highest_power_factor_over_relaxation_time_1e10_W_per_m_K2_s": {"300 K": 3.0, "600 K": 8.4, "900 K": 15}, "doping_at_that_power_factor_per_cm3": {"300 K": 4e+19, "600 K": 9e+19, "900 K": 2e+20}, "seebeck_coefficient_at_that_power_factor_microvolt_per_K": {"300 K": -131, "600 K": -138, "900 K": -138}, "gap_of_these_bands_eV": 7.2}, "structure": {"cell": {"a": 6.047, "b": 8.48, "c": 9.599}, "sites": [["Cs", "4a", 0.0072, 0.2359, 0.1326], ["B", "4a", 0.0306, 0.9255, 0.8038], ["B", "4a", 0.071, 0.1472, 0.6445], ["B", "4a", 0.2364, 0.6275, 0.033], ["O", "4a", 0.0447, 0.7697, 0.7745], ["O", "4a", 0.0891, 0.5619, 0.944], ["O", "4a", 0.1277, 0.4804, 0.6026], ["O", "4a", 0.1682, 0.03, 0.7387], ["O", "4a", 0.2502, 0.2159, 0.5608]], "relaxed_in": "r²SCAN", "starting_structure": "a measured one from the Crystallography Open Database"}, "ground_state": {"method": "r²SCAN", "program": "dft", "energy_above_hull_meV_per_atom": 0, "magnetic_order": "none"}, "notes_on_the_results": {"notes": ["The bands are r²SCAN's, corrected by a fit to HSE06's own levels at 36 k-points. Near the edges the fit misses a point that is left out of it by about 7 meV, on average.", "The bands have a gap of 7.20 eV, against a gap of 6.13 eV in r²SCAN with spin–orbit coupling.", "Within 0.3 eV of their bottom, the conduction bands have minima at Γ (one valley).", "The sums count the calculated bands' states within 1.2 eV of the band edges, with BoltzTraP2's limit on the Fermi function's argument (fd._FD_XMAX) set to 60. For the second set, our script finds the mean squared velocity at each energy in bins of 0.005 meV, on up to eight randomly shifted k-meshes.", "BoltzTraP2 interpolated the bands from 414 k-points that symmetry leaves distinct, and misses further points near the edges by about 1 meV. The crystal's lattice planes lie up to 9.6 Å apart, so each k-point near a band edge was put on a line of 16 across the zone, at right angles to those planes. As a check, the sums were repeated with lines of half as many, and with a Fourier series that is smoother from one line to the next, each time with other random shifts. That changes the given tables of Seebeck coefficients and conductivities by 2% or less, with a coefficient's size taken as at least 86 μV/K and at most 500.", "A null Seebeck coefficient at one doping is where the Fermi level would lie over 0.5 eV beyond the gap, which wasn't calculated."]}, "run_times": {"this_property": ["r²SCAN+SOC single point with band energies, 5 runs (36 atoms, 24 k-points): from 15 s (bands at 4 k-points) to 2.1 min (bands at 55 k-points) on 16 vCPUs, summing to 4.7 min.", "Gaussian-process model of a hybrid's correction to the bands, 3 runs: 1 to 2 s each on 4 vCPUs (AMD EPYC), summing to 5 s.", "HSE06+SOC single point with band energies, 5 runs (36 atoms, 12 k-points, bands at 6 k-points, light settings): 3.1 to 6.3 min each on 32 vCPUs (Intel Xeon), summing to 24 min.", "r²SCAN+SOC single point with band energies, 5 runs (36 atoms, 24 k-points): from 2.6 min to 4.8 min (both of those: bands at 67 k-points) on 16 vCPUs (Intel Xeon), summing to 19 min.", "BoltzTraP2, band interpolation and Boltzmann transport, 3 runs (36 atoms, 42 bands): from 33 s (220 irreducible k-points) to 46 s (414 irreducible k-points) on 4 vCPUs (AMD EPYC), summing to 1.9 min.", "BoltzTraP2, band interpolation and search for valleys (36 atoms, 42 bands, 86 irreducible k-points): 3 s on 4 vCPUs (AMD EPYC).", "Together these used 19 vCPU-hours."]}}